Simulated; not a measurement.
{"formula": "CaTiIr2", "space_group": "P4/mmm", "property": "Mössbauer parameters", "of": {"nucleus": "193Ir"}, "method": {"name": "r²SCAN", "program": "dft", "known_error": "These runs use's own PAW data, which differ from the ground state's."}, "notes": ["Spin–orbit coupling is left out, which can move the gradients at and beside Ir. In our tests it moved some heavy elements' by next to nothing, and Bi's in Bi₂Se₃ by over half."], "values": {"sites": {"Ir": {"isomer_shift_mm_per_s": 1.27, "quadrupole_splitting_mm_per_s": 2.11, "Vzz_1e21_V_per_m2": 13.7, "asymmetry": 0, "Vzz_axis": "along c"}}}, "structure": {"cell": {"a": 3.079, "c": 7.202}, "sites": [["Ca", "1a", 0, 0, 0], ["Ti", "1b", 0, 0, 0.5], ["Ir", "2h", 0.5, 0.5, 0.2944]], "relaxed_in": "r²SCAN", "starting_structure": "a calculated one from the Alexandria database"}, "ground_state": {"method": "r²SCAN", "program": "dft", "energy_above_hull_meV_per_atom": 33, "magnetic_order": "none"}, "notes_on_the_results": {"notes": ["The parameters are for atoms at rest. Velocities are for the γ ray of 73 keV. The splitting has the sign of eQVzz, for the ground level's tabulated quadrupole moment Q of +751 mb (Stone, IAEA, INDC(NDS)-0833, 2021).", "By Löwdin's projections in the DFT code, Ir's d orbitals hold 8.10 electrons, and dxy + dx²−y² − (dxz + dyz)/2 − dz² is −0.12, with z along the axis of Vzz. These counts move charge from anions to cations, so they compare only between sites with like neighbours, and to about 0.03 electron. A positive imbalance makes Vzz more positive, but uneven p orbitals, which aren't counted, often outweigh it.", "The isomer shift is against Ir metal, from the density at the nucleus by a straight line that is fitted to the measured shifts of 7 sites. So few sites make the known error itself unsure, and five of them are complex ions, which we calculated in salts of our own choice."]}, "run_times": {"this_property": ["r²SCAN single point with electric field gradients (4 atoms, 14,256 k-points): 2.7 min on 4 vCPUs (Intel Xeon).", "r²SCAN single point with electric field gradients on a coarser k-mesh as a check (4 atoms, 5,408 k-points): 39 s on 4 vCPUs (Intel Xeon).", "r²SCAN single point (4 atoms, 3,072 k-points): 19 s on 4 vCPUs (AMD EPYC).", "Together these used 15 vCPU-minutes."]}}